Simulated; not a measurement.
{"film": "amorphous In–Ta oxide (In:Ta = 5:1)", "defect": "one H in an oxygen vacancy", "series": "Single H atoms in oxygen vacancies in amorphous In–Ta oxide (In:Ta = 5:1), from site to site", "method": "Plane-wave PAW DFT in our DFT code, at the one k-point (¼, ¼, ¼) and at the film's own fixed lattice. r²SCAN found the structures, with the middle of a smooth cutoff at 330 eV in the searches and then at 540 eV. HSE06, DD-PBE0 and HISS are single points at those structures, at 510 eV. DD-PBE0 has 1/ε∞ = 0.243 of exact exchange, by the film's calculated ε∞, and HISS is a double range-separated hybrid. An even number of electrons was relaxed without spin, and then tested for a lower magnetic state in r²SCAN, but in the hybrids' single points only at saddles with a narrow gap, and where Ta has about a fifth or more of r²SCAN's highest filled level. \"HSE06, relaxed\" is no single point, but has each structure converged again in HSE06. At each charge DFT relaxed starting structures about the site, and for a full shell that stayed there a learned potential proposed more. The lowest form at the site was taken, which needn't be the lowest in the cell. Where hops were searched, it then settled, step by step, into any lower minimum that it reaches with its electrons kept, either over less than 0.2 eV or, if that minimum is no hop away, by a way no higher than its lowest hop. Values are for the settled form unless they say otherwise. No search was made for single electrons on one or two Ta ions, which r²SCAN may not hold. Only forms with the H on metal were searched, and a hydroxyl beside trapped electrons may lie lower, as one did by 1.1 eV in r²SCAN in a cell of amorphous SnO₂. Further electrons count as the defect's if a metal within 4.2 Å of the H has a good share of them, so their trap may be a new bond beside it. Some starts at −1 moved metals, an O or the H by 1 to 3 Å to make room for one, and how fast such a form arises is unknown. The learned potential followed up only the first round of those starts, and only where that gave a new or lower form. A formation energy has the Fermi level at the conduction edge, counts O from ½O₂ and H from ½H₂ at rest, and has Kumagai and Oba's correction for a charge's images. A level (q/q′) is the Fermi level at which those charges tie. Levels are counted from the same method's conduction edge in the perfect cell, with its atoms at rest, so a negative one is in the gap and a positive one in the band. That edge is at Γ, from a 2×2×2 mesh. Electrons that spread over more than a quarter of the atoms are the band's, and give no value. Atoms' shares and charges, lengths and harmonic wavenumbers are r²SCAN's. A free energy adds the ideal gas and three modes for each atom that comes or goes, and no other change in the film's vibrations or edges. To see whether the glass itself had relaxed, each full shell's form was undone, with any missing O put back in the best of up to 25 holes. A form one hop away wasn't, and may include such a gain. It's the end of one of the lowest few hops, and others may end lower. A metal counts as bonded to O and to H within 2.65 and 2.45 Å for In and 2.6 and 2.3 Å for Ta. A bond to O is broken or made if it passes that by 0.15 Å on both sides. Coordinates are in Å from the O, the vacant site, the H or the middle of two H.", "film's_making": "The film is modelled by 6 cubic and periodic cells of 160 atoms, with no surface and no hydrogen of their own. They're fully oxidised (In at +3, Ta at +5), so no cation dopes them, and they have no carriers. A learned potential cooled each from a melt, at 30 K/ps from 1,900 to 700 K, at no pressure. Its cations began mixed at random, and cells so small can't show whether they would separate. r²SCAN relaxed the cells to zero pressure, though a cube keeps a shear stress, mostly of 1 to 2 GPa, and aged them: it put a vacancy (neutral, and +2) or a proton at each O, or a hydride beside each metal atom, relaxed, undid that and relaxed again, and kept forms that were over 0.04 eV lower with no O–O or metal–metal bond. A wider search can still find lower ones. A sputtered or ALD film isn't made so, and its structure may differ.", "known_errors": "A random sample of defects was repeated, across some tens of amorphous oxides of In or Sn with various other cations. At the same structures, 34 r²SCAN levels differed in VASP by 0.03 eV, and 70 formation energies by 0.05 (root mean squares; 2 and 4% of the gap). From each method's conduction edge, 136 levels lay on average 0.53 eV higher in r²SCAN than in the RPA with G₀W₀'s edge, and 0.38 higher in HSE06 (20 and 14% of G₀W₀'s gap). DD-PBE0's and HISS's differed from the RPA's by 2 and 4% of it (root mean squares), though their gaps are 19 and 23% wider. None of those was a one-electron level, or that of a hydroxyl's own search. The following tests are of the same methods in amorphous In–Ga–Zn oxides, and not in this film. At 34 sites r²SCAN's search was repeated with twice the effort and another seed. Of their 60 forms, 49 kept their energy within 0.05 eV. Seven came out lower, by up to 0.4 eV (about 30% of r²SCAN's gap), and four higher, by up to 0.75. Forms in five compositions were relaxed again in cells eight times as large, in r²SCAN at the lower cutoff and with no new search. Some bare vacancies then gave their electrons to the band, and fell by 0.4 to 1.5 eV (30% of r²SCAN's gap or more), so the small cell can hold forms that a film wouldn't. They were all three neutral ones whose filled level lay within 0.3 eV of the conduction edge, three of 13 from there to 0.7, and seven of nine at +1 within 0.6, but none of 13 deeper forms. With electrons kept at the defect, 39 levels moved by 0.05 eV (root mean square; 4% of that gap), and 81 formation energies by 0.06, but 20 others, in which more than five atoms move over 0.5 Å, by 0.18 (15%). Those tests were made before starts that rearrange the film were added at −1. With about twice the starts, that form's energy then stayed within 0.05 eV at 11 of 16 sites, fell at two, by up to 0.7 eV (about half of r²SCAN's gap), and rose at three, by up to 0.5. In cells eight times as large, 20 forms with two electrons trapped beside one H were relaxed again too. Five of the nine whose filled level lay over r²SCAN's conduction edge or within 0.3 eV of it gave them to the band, but none of 11 deeper ones. With their electrons kept, their levels moved by 0.05 eV (root mean square; 3% of r²SCAN's gap).", "lab_check": "Nothing that this method gives for defects in this film has been checked against measurements. Against six measured amorphous oxides with Sn or Mg, HSE06's gaps were on average 31% too narrow, and HISS's and DD-PBE0's 12 and 15% off (root mean squares). What follows is of the same method in oxides of In, Ga and Zn alone. We found no measured thermodynamic level or formation energy of this defect in an amorphous film, so those and their trends with composition are unchecked. In crystalline ZnO, r²SCAN makes H on an O site a shallow donor, as is observed. Five of hydrogen's harmonic wavenumbers in crystalline ZnO and In₂O₃ were 5.3% from measured ones in r²SCAN (root mean square, with the stretches' anharmonicity taken out), which just misses our bar of 5%. This defect's two were 8% low and 5% high. HSE06's gap of amorphous InGaZnO₄ is 21% under measured ones, and DD-PBE0's and HISS's are 8 to 9% over.", "cell": {"atoms": "In50 Ta10 O100", "side_Å": 12.79, "film's_density_g/cm³": 7.25}, "site": "cell 1, site 140 (In2Ta), an O that was chosen at random, apart from its cell's others", "that_O_in_the_perfect_film": {"its_metals_(and_how_many_O_each_has)": "Ta at 1.96 Å (6 O), In at 2.12 Å (6 O), In at 2.17 Å (6 O)", "electron's_potential_energy_over_the_mean_at_O_eV": -0.12, "atoms_within_3.5_Å_xyz": "O 0.00 0.00 0.00; Ta 0.04 -1.93 0.37; In 1.18 1.49 0.94; In -0.38 1.35 -1.65; O -1.40 -2.20 -0.95; O 1.91 1.74 -1.04; O 1.77 -1.73 1.47; O 1.49 -2.13 -1.29; O -0.67 2.74 0.91; O -1.00 -2.06 1.90; O -2.49 1.62 -0.90; O 0.74 0.45 -3.12; O 0.98 1.27 3.01"}, "cell's_gap_eV": {"r²SCAN": 1.57, "HSE06": 2.53, "DD-PBE0": 3.17, "HISS": 3.42, "HSE06, relaxed": 2.55}, "calculated_static_permittivity_in_the_correction": 18.8, "level_(+1/−1)_from_the_conduction_edge_eV": {"r²SCAN": 0.79, "HSE06": 0.52, "DD-PBE0": 0.23, "HISS": 0.09, "HSE06, relaxed": 0.47}, "that_level_with_the_lower_forms_one_hop_away_eV": {"r²SCAN": 1.24, "HSE06": 0.99, "DD-PBE0": 0.7, "HISS": 0.59, "HSE06, relaxed": 0.93}, "formation_energy_of_this_site's_vacancy_with_no_H,_before_any_settling_elsewhere,_by_charge_eV": {"+2": {"r²SCAN": 4.34, "HSE06": 4.57, "DD-PBE0": 5.16, "HISS": 5.77, "HSE06, relaxed": 4.64}, "0": {"r²SCAN": 4.28, "HSE06": 4.36, "DD-PBE0": 4.34, "HISS": 5.1, "HSE06, relaxed": 4.36}}, "notes": ["At charge 0, in r²SCAN and relaxed HSE06, the highest filled level lies over the conduction edge or within 0.6 eV of it, so in a larger cell the band may take its electrons.", "At charge 0, relaxing in HSE06 led to another structure, with a move of 1.2 Å, so that has no value.", "At charge −1, a start in which the vacancy or its H went to another place or bonding lay 0.5 eV lower in the search.", "At charge −1, the film doesn't go back once the defect is undone, but in r²SCAN stays 0.11 eV over where it began."], "note_on_the_runs": "A run of rough relaxations has up to four, with the time of all and the steps of the longest.", "run_times": ["rough r²SCAN relaxations of a search, in our DFT code, 86 runs (160 atoms): 92 to 2,804 s each on 4 vCPUs (AMD EPYC, AMD EPYC 9755, Intel Xeon).", "relaxations with a learned potential, and not DFT, 2 runs (160 atoms): 7 to 8 s each on one shared H100.", "r²SCAN relaxation and single point, in our DFT code, 6 runs (160 atoms): 264 to 629 s each on 8 vCPUs (AMD EPYC, AMD EPYC 9755, Intel Xeon).", "single points in HSE06, DD-PBE0, HISS, with the search for lower states, in our DFT code, 5 runs (160 atoms): 49 to 108 s each on one H100.", "HSE06 relaxation and single point, in our DFT code, 5 runs (160 atoms): 25 to 57 s each on one H100.", "r²SCAN force constants by finite differences, in our DFT code, 3 runs (160 atoms): 195 to 505 s each on 8 vCPUs (AMD EPYC, AMD EPYC 9755).", "the molecule O₂ in each method, in our DFT code (2 atoms): 53 s on one H200.", "the molecule H₂ in each method, in our DFT code (2 atoms): 69 s on one H200.", "single points in r²SCAN, HSE06, DD-PBE0, HISS, with the search for lower states, in our DFT code (160 atoms): 153 s on one H100.", "single points in HSE06, with the search for lower states, in our DFT code (160 atoms): 41 s on one H100."]}